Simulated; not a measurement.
{"guest": "P", "face": "C49-TiSi₂(021)", "about": "P in place of Ti, from the face inwards. That bears on whether it gathers at the face of a growing film of TiSi2, or is buried in it. The face was cut from the crystal with a = 3.54, b = 13.59, c = 3.57 Å, with Si outermost. By rev-vdW-DF2's static energies this ending would take up more Si even at the film's Si-poor limit, so the real face would probably be partly covered.", "method": "Plane-wave PAW DFT in VASP 6.6.1, with its usual datasets at 450 eV. rev-vdW-DF2 made the structures, from the proposals of the learned potential PET-MAD. RPBE, BEEF-vdW and r²SCAN+rVV10 are single points on those, with all lengths scaled to each one's own lattice. The face is an ideal one, in a small cell with no other defect, and energies are electronic unless they say otherwise. The slab is Ti24Si48, 11.8 Å thick with its lowest 24 atoms held, in a cell of 0.81 nm² by 25.3 Å. Its k-mesh is 2×2 shifted for structures and 4×4 shifted for energies, which are extrapolated from a Gaussian smearing of 0.2 eV, and have a dipole correction. The slab's runs have no spin, and each state was tested for a magnet from one start in rev-vdW-DF2. Against rev-vdW-DF2's, lengths are +0.8% in RPBE, -0.1% in BEEF-vdW, -0.4% in r²SCAN+rVV10. The guest is counted from PH3 less 3/2 H2, in the gas, and the atom that it replaces from solid Ti, which needn't be in equilibrium with this compound.", "search": "One Ti atom was replaced in each of 4 of its planes. At each site, PET-MAD relaxed 32 starts up to 1.5 Å off the site, and DFT the lowest one or two that stayed within 2.4 Å of it and left the other atoms on theirs. Any structure in which whole planes of the film had slid was set aside, even if lower, since these values are for the unfaulted film. The guest may be lower between the atoms, on top of the face, or where a neighbour has filled the site, none of which is sought here, and nor is any barrier.", "known_errors": ["Our check against measurements, mostly quoted ones, had only lone atoms in pure metals, with no halogen and only two on a lattice site. It added the interstitials' zero-point energies. For the deepest H's energy against the enthalpy of solution in the bulk, in 14 cases (H), rev-vdW-DF2 was off by a mean 0.11 eV (24% of their mean size), and by 21% in the changes between them, which met our mark. The first figure is 42% in RPBE, 52% in BEEF-vdW and 23% in r²SCAN+rVV10. For the face's state against the deepest, beside the enthalpy of segregation, in 15 cases (C, S, Si and H), rev-vdW-DF2 was off by a mean 0.29 eV (23% of their mean size), and by 56% in the changes between them, which missed our mark. The first figure is 25% in RPBE, 25% in BEEF-vdW and 30% in r²SCAN+rVV10. Those on a lattice site were off by 0.70 eV (50%) and 0.75 eV (79%), against measurements that we had marked beforehand as weak.", "In random samples, the differences between a case's states and tops moved by a mean 0.01 eV (1% of their mean size) and at most 0.10 eV, in 174 cases, with two more k-points each way in rev-vdW-DF2. Lone atoms' formation energies then moved by a mean 0.01 eV (1% of their mean size) and at most 0.14 eV, in 171 cases. The Bader charges' grid wasn't tested.", "Our DFT code, a second code with its own datasets, differed on the energies between states and tops by a mean 0.02 eV (1% of their mean size) and at most 0.14 eV, in 122 cases, and in r²SCAN+rVV10 by a mean 0.02 eV (1% of their mean size) and at most 0.15 eV, in 122 cases. It didn't repeat the formation energies.", "On lattice sites, a larger slab moved those differences in rev-vdW-DF2 by a mean 0.11 eV (13% of their mean size) and at most 0.53 eV, in 18 cases, and the formation energies by a mean 0.09 eV (5% of their mean size) and at most 0.59 eV, in 20 cases.", "Between the atoms, a larger slab moved those differences in rev-vdW-DF2 by a mean 0.08 eV (4% of their mean size) and at most 0.37 eV, in 9 cases, and the formation energies by a mean 0.05 eV (4% of their mean size) and at most 0.20 eV, in 9 cases.", "With three times the starts, on the same potential, 1 of 119 states and 1 of 15 tops were new or over 0.05 eV lower."], "sites": [{"site_under_the_outermost_atoms_Å": 1.0, "the_guest_lies": "beside or over the vacancy, rather than in it", "formation_energy_eV": {"rev-vdW-DF2": 2.38, "RPBE": 2.67, "BEEF-vdW": 2.47, "r²SCAN+rVV10": 2.71, "range": "0.33 eV, 13% of their mean size", "signs": "agree"}, "energy_over_that_at_4.5_Å_eV": {"rev-vdW-DF2": -1.75, "RPBE": -1.83, "BEEF-vdW": -1.88, "r²SCAN+rVV10": -2.13, "range": "0.38 eV, 20% of their mean size", "signs": "agree"}, "in_rev-vdW-DF2": {"move_off_the_site_Å": 1.84, "height_over_the_clean_face's_outermost_atoms_Å": 0.77, "nearest_neighbours_Å": {"Si": [2.34, 2.34, 2.38]}, "bader_charge_e": -0.87, "largest_move_of_a_film_atom_Å": 0.43, "it_and_its_neighbours_Å": "P 0.00 0.00 0.77; Si 2.19 0.26 0.01; Si 0.55 -2.14 0.01; Si -1.66 1.16 -0.47"}}, {"site_under_the_outermost_atoms_Å": 1.3, "the_guest_lies": "beside or over the vacancy, rather than in it", "formation_energy_eV": {"rev-vdW-DF2": 2.12, "RPBE": 2.4, "BEEF-vdW": 2.26, "r²SCAN+rVV10": 2.45, "range": "0.33 eV, 14% of their mean size", "signs": "agree"}, "energy_over_that_at_4.5_Å_eV": {"rev-vdW-DF2": -2.01, "RPBE": -2.11, "BEEF-vdW": -2.1, "r²SCAN+rVV10": -2.4, "range": "0.39 eV, 18% of their mean size", "signs": "agree"}, "in_rev-vdW-DF2": {"move_off_the_site_Å": 2.14, "height_over_the_clean_face's_outermost_atoms_Å": 0.72, "nearest_neighbours_Å": {"Si": [2.27, 2.3, 2.35]}, "bader_charge_e": -1.08, "largest_move_of_a_film_atom_Å": 1.16, "it_and_its_neighbours_Å": "P 0.00 0.00 0.72; Si -1.93 -1.01 0.10; Si 0.47 2.15 0.06; Si 0.59 -1.87 -0.58"}}, {"site_under_the_outermost_atoms_Å": 4.2, "the_guest_lies": "beside or over the vacancy, rather than in it", "formation_energy_eV": {"rev-vdW-DF2": 3.76, "RPBE": 4.11, "BEEF-vdW": 3.99, "r²SCAN+rVV10": 4.34, "range": "0.58 eV, 14% of their mean size", "signs": "agree"}, "energy_over_that_at_4.5_Å_eV": {"rev-vdW-DF2": -0.37, "RPBE": -0.4, "BEEF-vdW": -0.37, "r²SCAN+rVV10": -0.51, "range": "0.14 eV, 34% of their mean size", "signs": "agree"}, "in_rev-vdW-DF2": {"move_off_the_site_Å": 0.82, "height_over_the_clean_face's_outermost_atoms_Å": -3.62, "nearest_neighbours_Å": {"Si": [2.26, 2.32, 2.32, 2.61, 2.61], "Ti": [2.68]}, "bader_charge_e": -1.09, "largest_move_of_a_film_atom_Å": 0.26, "it_and_its_neighbours_Å": "P 0.00 0.00 -3.62; Si -1.85 1.28 -3.44; Si 1.45 1.22 -2.27; Si -0.63 -1.79 -2.27; Si -1.99 -0.82 -5.10; Si 0.06 2.15 -5.10; Ti -0.82 0.57 -1.13"}}, {"site_under_the_outermost_atoms_Å": 4.5, "the_guest_lies": "beside or over the vacancy, rather than in it", "formation_energy_eV": {"rev-vdW-DF2": 4.13, "RPBE": 4.51, "BEEF-vdW": 4.36, "r²SCAN+rVV10": 4.85, "range": "0.72 eV, 16% of their mean size", "signs": "agree"}, "in_rev-vdW-DF2": {"move_off_the_site_Å": 0.85, "height_over_the_clean_face's_outermost_atoms_Å": -4.77, "nearest_neighbours_Å": {"Si": [2.36, 2.36, 2.48, 2.48, 2.55, 2.55], "Ti": [2.6, 2.66]}, "bader_charge_e": -1.05, "largest_move_of_a_film_atom_Å": 0.23, "it_and_its_neighbours_Å": "P 0.00 0.00 -4.77; Si 0.06 2.26 -5.45; Si -2.09 -0.86 -5.45; Si 0.75 1.57 -3.01; Si -1.21 -1.26 -3.01; Si 1.90 0.79 -6.27; Si -0.07 -2.06 -6.27; Ti -2.09 1.44 -4.21; Ti -0.72 0.50 -7.27"}}], "doubts": ["Some of these results are doubtful; see the notes after them."], "notes_on_the_results": {"doubts": ["The state at 1.0 Å isn't the lowest that was found. A structure with the guest over 2.4 Å from the site lies 0.47 eV lower, in rev-vdW-DF2 on the structures' mesh, and such structures weren't sought for themselves.", "The state at 1.3 Å isn't the lowest that was found. A structure with the guest over 2.4 Å from the site lies 0.42 eV lower, in rev-vdW-DF2 on the structures' mesh, and such structures weren't sought for themselves.", "The state at 4.5 Å isn't the lowest that was found. A structure with one of the film's atoms moved by over 1.5 Å lies 1.20 eV lower, in rev-vdW-DF2 on the structures' mesh, and such structures weren't sought for themselves."]}, "run_times": ["rev-vdW-DF2 single points on a crystal at several volumes in VASP, 2 runs (2 to 6 atoms): 539 to 1,139 s each on 16 vCPUs (AMD EPYC).", "RPBE single points on a crystal at several volumes in VASP, 2 runs (2 to 6 atoms): 63 to 303 s each on 16 vCPUs (AMD EPYC, Intel Xeon).", "BEEF-vdW single points on a crystal at several volumes in VASP, 2 runs (2 to 6 atoms): 542 to 1,017 s each on 16 vCPUs (AMD EPYC).", "r²SCAN+rVV10 single points on a crystal at several volumes in VASP, 2 runs (2 to 6 atoms): 160 to 1,072 s each on 16 vCPUs (AMD EPYC).", "a search with the learned potential PET-MAD, 5 runs (72 atoms): 45 to 124 s each on 16 vCPUs (AMD EPYC).", "rev-vdW-DF2 relaxation of a slab in VASP, with the learned potential PET-MAD choosing the steps, 12 runs (72 atoms): 470 to 946 s each on 16 vCPUs (AMD EPYC, Intel Xeon).", "rev-vdW-DF2 single point on a slab in VASP, with Bader's charges by critic2, 6 runs (72 atoms): 865 to 1,281 s each on 16 vCPUs (AMD EPYC, Intel Xeon).", "RPBE, BEEF-vdW and r²SCAN+rVV10 single points on a slab in VASP, 5 runs (72 atoms): 4,184 to 5,853 s each on 16 vCPUs (AMD EPYC, Intel Xeon).", "rev-vdW-DF2 test for spin in VASP, 5 runs (72 atoms): 680 to 1,126 s each on 16 vCPUs (AMD EPYC, Intel Xeon).", "rev-vdW-DF2 relaxation of a molecule, and its single points in four functionals, in VASP, 2 runs (2 to 4 atoms): 132 to 197 s each on 16 vCPUs (AMD EPYC)."]}